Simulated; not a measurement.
{"formula": "Nb2RhCu", "space_group": "P4/mmm", "property": "relaxed structure and formation energy", "method": {"name": "r²SCAN", "program": "dft", "known_error": "On alloys and other crystals with few anions or none in our tests, it missed measured formation enthalpies by 0.05 eV per atom and volumes by 1.5% on average. Its competing phases and elements may have used any of our builds. Put on one zero, their energies agreed within 0.13 meV per atom in nine of ten, but about one magnetic run in fifty ended in another state."}, "notes": ["A learned potential took the relaxation's first steps, and DFT finished it. No distortion of lower symmetry was looked for, except any that an order of spins or orbitals brings, so the crystal may be unstable against one.", "The hull is built from a list of measured and predicted phases of these elements, in the same method. Most of those were relaxed by a learned potential and then loosely by DFT, which in a few left the potential's cell as it was.", "In our tests the cohesive energies of 22 transition metals missed by 0.4 eV per atom on average, and a compound carries its elements' errors in proportion.", "The states at the Fermi level are averaged over about 0.1 eV.", "The formation energy is relative to bcc Nb, fcc Rh and fcc Cu.", "Our list of phases has no other structure of this formula, so none was compared."], "structure": {"cell": {"a": 3.909, "c": 3.966}, "sites": [["Nb", "2e", 0, 0.5, 0.5], ["Rh", "1a", 0, 0, 0], ["Cu", "1c", 0.5, 0.5, 0]], "relaxed_in": "r²SCAN", "before_relaxation": {"source": "a calculated one from the Alexandria database", "space_group": "P4/mmm", "cell": {"a": 3.956, "c": 3.985}, "sites": [["Nb", "2e", 0, 0.5, 0.5], ["Rh", "1a", 0, 0, 0], ["Cu", "1c", 0.5, 0.5, 0]]}}, "values": {"formation_energy_eV_per_atom": -0.207, "energy_above_hull_meV_per_atom": 66, "cohesive_energy_eV_per_atom": 5.76, "band_gap_eV": 0.0, "states_at_fermi_level_per_eV_per_atom": 0.71, "unenhanced_sommerfeld_coefficient_mJ_per_K2_per_mol_of_atoms": 1.68, "density_g_per_cm3": 9.65, "volume_Å3_per_atom": 15.15, "magnetic_order": "none", "dimensions_of_bonding": 3, "is_polar": false, "nearest_neighbours_Å": {"Nb–Nb": 2.76, "Rh–Cu": 2.76}, "neighbours": {"Nb": "4 Nb at 2.76 Å, 4 Rh at 2.78 Å and 4 Cu at 2.78 Å [cuboctahedron]", "Rh": "4 Cu at 2.76 Å and 8 Nb at 2.78 Å [cuboctahedron]", "Cu": "4 Rh at 2.76 Å and 8 Nb at 2.78 Å [cuboctahedron]"}, "shortest_distances_of_other_pairs_Å": {"Rh–Rh": 3.91, "Cu–Cu": 3.91}, "lowest_mixture_of_other_formulas": [{"formula": "Nb2Rh", "space_group": "P4_2/mnm", "share_of_atoms": 0.75, "formation_energy_eV_per_atom": -0.365, "structure_is_from": "Alexandria"}, {"formula": "Cu", "share_of_atoms": 0.25}], "energy_above_that_mixture_meV_per_atom": 66}, "notes_on_the_results": {"notes": ["No lower state came from starting with parallel or opposed spins."]}, "run_times": {"relaxation_and_ground_state": ["The learned potential PET-MAD, first guess at the structure, which DFT may not use (4 atoms): 11 s on 4 vCPUs (AMD EPYC).", "r²SCAN single point, 12 runs: from 5 s (4 atoms, 588 k-points, light settings) to 18 s (8 atoms, 250 k-points, spin-polarised, light settings) on 4 vCPUs (Intel Xeon), summing to 2.1 min.", "r²SCAN relaxation (4 atoms, 588 k-points, 5 steps): 12 s on 4 vCPUs (Intel Xeon).", "r²SCAN relaxation (4 atoms, 3,528 k-points, 5 steps): 10 s on 16 vCPUs (AMD EPYC).", "r²SCAN single point with band energies (4 atoms, 686 k-points, bands at 307 k-points): 10 s on 4 vCPUs (Intel Xeon).", "Together these used 13 vCPU-minutes."]}}